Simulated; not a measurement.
{"formula": "Nd2(C2O4)3·6H2O", "space_group": "P-1", "property": "surface energy and band edges", "of": {"face": "(0 0 1)", "termination": "H, with CO at 0.40 Å beneath it as cut"}, "method": {"name": "r²SCAN+rVV10 on a slab, with HSE06 for the band edges that are marked so", "program": "our DFT code", "known_error": "In our tests on ten faces, ionisation energies were on average 0.4 eV off in HSE06 and 0.8 in r²SCAN, and up to 1.1 and 1.7 too low (MgO), and seven faces' affinities 0.3 and 0.4 eV off on average, and up to 0.9 and 1.2; the surface energy is untested."}, "notes": ["The band edges given are the crystal's own.", "Broken C–O and C–C bonds may be left dangling, and a face that rebonds can have a far lower energy and other band edges.", "The surface stress is rough: in our test on one face of a metal, it went from 0.8 to 1.9 N/m with the mesh and the thickness.", "The cut isn't flat, but goes round some atoms.", "The cut breaks 4.5 C–O (1.26 Å) and 2.2 C–C (1.54 Å) bonds per nm², besides 9.0 H···O (1.81 to 1.91 Å) hydrogen bonds, for the two new faces together.", "The band edges leave out the 4f levels of Nd, which may really lie in the gap and set the ionisation energy or the affinity.", "The slab is bare and stoichiometric. A learned potential (PET-OMat) chose its cut and starting positions, from which r²SCAN+rVV10 relaxed it, with its middle held. A reconstruction may have been missed.", "The remaining notes are on the crystal's structure and ground state.", "Nd is calculated as trivalent, with its 4f electrons held in the core, so their moment and levels are left out. Its PAW file is pslibrary's, regenerated with an added f projector that was set by agreement with VASP.", "The gap in r²SCAN+rVV10 is usually too narrow, but the 4f levels that are left out, above all Pr's and Tb's, can really lie inside a wide gap, and make the real one narrower still."], "caution": "Some of these results are doubtful; see the notes after them.", "structure": {"cell": {"a": 5.965, "b": 7.493, "c": 8.815, "alpha": 98, "beta": 99.83, "gamma": 95.86}, "sites": [["Nd", "2i", 0.0082, 0.3133, 0.2929], ["H", "2i", 0.0399, 0.3614, 0.8784], ["H", "2i", 0.2107, 0.6868, 0.2167], ["H", "2i", 0.3567, 0.7418, 1.0107], ["H", "2i", 0.384, 0.9604, 0.2879], ["H", "2i", 0.4161, 0.0928, 0.7971], ["H", "2i", 0.4598, 0.6446, 0.8724], ["C", "2i", 0.0828, 0.0648, 0.9681], ["C", "2i", 0.1214, 0.9809, 0.4867], ["C", "2i", 0.4457, 0.5254, 0.5719], ["O", "2i", 0.0649, 0.6113, 0.2102], ["O", "2i", 0.133, 0.2247, 0.0401], ["O", "2i", 0.152, 0.0012, 0.8481], ["O", "2i", 0.2024, 0.8527, 0.5439], ["O", "2i", 0.2185, 0.0832, 0.4087], ["O", "2i", 0.2308, 0.4889, 0.5545], ["O", "2i", 0.3191, 0.6559, 0.9135], ["O", "2i", 0.4216, 0.4015, 0.3054], ["O", "2i", 0.4223, 0.8725, 0.2058]], "relaxed_in": "r²SCAN+rVV10", "starting_structure": "a measured one from the Crystallography Open Database", "slab": {"atoms": 114, "thickness_A": 25.7, "surface_cell": {"a": 5.96, "b": 7.49, "gamma": 95.9}}}, "values": {"surface_energy_J_per_m2": 0.98, "ionisation_energy_eV": 5.42, "electron_affinity_eV": 1.83, "ionisation_energy_hse06_eV": 6.22, "electron_affinity_hse06_eV": 1.3, "work_function_eV": 2.43, "gap_at_face_eV": 0.0, "tensile_surface_stress_averaged_over_directions_N_per_m": 0.2, "outer_atoms_move_out_from_slab_middle_A": {"H": -1.66}}, "ground_state": {"method": "r²SCAN+rVV10", "program": "our DFT code", "energy_above_hull_meV_per_atom": 30, "magnetic_order_without_4f_moments": "none"}, "notes_on_the_results": {"notes": ["Relaxing forms new C–O bonds of 1.16 Å in place of severed ones.", "It moves H atoms by up to 2.5 Å, so the values are of a face that has rearranged, and may no longer end as it was cut.", "The face has states of its own at the Fermi level. Moments or a larger reconstruction could open a gap and lower the energy.", "HSE06 was run on a mesh that is coarse for a slab with no gap, so its band edges are less sure.", "The surface stress isn't converged with thickness: a thinner slab gives -0.2 N/m."]}, "run_times": {"this_property": ["The learned potential PET-OMat, first guess at the structure, which DFT may not use (38 atoms): 15 s on 4 vCPUs (Intel Xeon).", "The learned potential PET-OMat, screening and relaxations of candidate slabs, 4 runs: from 3.1 min (at most 128 atoms, 1 face) to 33 min (at most 128 atoms, 12 faces) on 16 vCPUs (AMD EPYC), summing to 55 min.", "Our DFT code, r²SCAN+rVV10 relaxation in a fixed cell, 8 runs (cell with vacuum): from 90 s (76 atoms, 9 k-points, 15 steps) to 8.4 min (76 atoms, 28 k-points, 16 steps) on 16 vCPUs (Intel Xeon), summing to 30 min.", "Our DFT code, r²SCAN+rVV10 single point, 12 runs: from 14 s (38 atoms, 45 k-points) to 5.0 min (114 atoms, 60 k-points, cell with vacuum) on 16 vCPUs (Intel Xeon), summing to 21 min.", "Our DFT code, r²SCAN+rVV10 single point with band energies, 3 runs: from 8 s (38 atoms, 20 k-points, bands at 1 k-point) to 3.4 min (190 atoms, 9 k-points, bands at 17 k-points, cell with vacuum) on 16 vCPUs (Intel Xeon), summing to 3.7 min.", "Our DFT code, HSE06 single point with band energies (38 atoms, 18 k-points, bands at 6 k-points): 3.5 min on 16 vCPUs (Intel Xeon).", "Our DFT code, HSE06 single point (114 atoms, 4 k-points, cell with vacuum): 35 min on 32 vCPUs (Intel Xeon).", "Our DFT code, HSE06 single point, 2 runs (76 atoms, cell with vacuum): 27 min (8 k-points) and 54 min (12 k-points) on 16 vCPUs.", "Together these used 70 vCPU-hours.", "These runs were for 3 cuts of its faces together."]}}